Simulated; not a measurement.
{"formula": "Mn3B7O13Cl", "space_group": "F-43c", "property": "electronic permittivity and Born charges", "method": {"name": "HSE06 perturbation theory, with the ions held, on the structure from r²SCAN+U (U = 1.7 eV on Mn), in its magnetic order and averaged over that order's domains", "program": "dft", "known_error": "In our tests of HSE06 on 15 magnetic insulators, beside four in which it gave no value or didn't finish, the electronic permittivity was typically 6% from the measured one, and no crystal's mean error was much over 10%, except in two compounds of Eu, whose values were 20 and 51% too high."}, "notes": ["The indices and the reflectance, at normal incidence, hold well below the gap and above the vibrations, and the polarisability is by Clausius and Mossotti's relation.", "Tensors have x along a and y in the plane of a and b, and a Born tensor is that of the atom at its site's listed position, with a row for each direction of the field. An element's sites are numbered in the structure's order.", "The remaining notes are on the crystal's structure and ground state.", "In our tests on oxides of divalent Mn or Ni, the gap in r²SCAN with a U was mostly too narrow, by up to 1.8 eV.", "r²SCAN+U can choose the wrong magnetic order, or give one to a crystal that really has none."], "caution": "Some of these results are doubtful; see the notes after them.", "values": {"electronic_permittivity": 3.06, "refractive_index": 1.75, "principal_refractive_indices": [1.749, 1.749, 1.749], "birefringence": 0.0, "reflectance_below_the_gap": 0.074, "electronic_polarisability_Å3_per_formula_unit": 22.3, "electronic_permittivity_tensor": [[3.06, 0, 0], [0, 3.06, 0], [0, 0, 3.06]], "born_charges_e": [{"site": "Mn", "mean": 2.46, "tensor": [[2.22, 0, 0], [0, 2.58, 0], [0, 0, 2.58]]}, {"site": "B1", "mean": 2.47, "tensor": [[2.73, 0, 0], [0, 2.34, 0.09], [0, -0.09, 2.34]]}, {"site": "B2", "mean": 2.53, "tensor": [[2.53, 0.02, 0.1], [0.1, 2.53, 0.02], [0.02, 0.1, 2.53]]}, {"site": "O1", "mean": -2.08}, {"site": "O2", "mean": -1.79, "tensor": [[-1.28, -0.13, 0.43], [-0.07, -1.94, 0.09], [0.51, 0.13, -2.16]]}, {"site": "Cl", "mean": -1.35}]}, "measured": ["Measured on Mn3B7O13Cl (chambersite, orthorhombic, Pca21): refractive index 1.737 (at 589 nm).", "Measured on Mn3B7O13Cl (chambersite, Pca21): refractive index 1.73 (at 589 nm, birefringent, single value).", "Measured on Mn3B7O13Cl (chambersite, Pca21): size of the birefringence 0.012 (single crystal, at 589 nm)."], "structure": {"cell": {"a": 12.251}, "sites": [["Mn", "24c", 0, 0.25, 0.25], ["B", "24d", 0.25, 0, 0], ["B", "32e", 0.0797, 0.0797, 0.0797], ["O", "8a", 0, 0, 0], ["O", "96h", 0.0218, 0.0945, 0.18], ["Cl", "8b", 0.25, 0.25, 0.25]], "relaxed_in": "r²SCAN+U (U = 1.7 eV on Mn)", "starting_structure": "a calculated one from the Materials Cloud three-dimensional crystals database, as copied in the data set Massive Atomic Diversity"}, "ground_state": {"method": "r²SCAN+U", "program": "dft", "energy_above_hull_meV_per_atom": 14, "magnetic_order": "antiferromagnetic"}, "notes_on_the_results": {"notes": ["The structure's stability wasn't tested in HSE06. In r²SCAN+U a vibration at Γ is imaginary, at 92i cm⁻¹.", "The remaining notes are on the crystal's structure and ground state.", "The crystal lies 14 meV per atom above another structure of this formula, one from the Materials Project in space group Pca2_1.", "In rougher runs, whose k-points may differ, another magnetic order lies only 1.6 meV per Mn above the one that is given, and has a gap in r²SCAN+U that is about 0.4 eV narrower."]}, "run_times": {"this_property": ["HSE06 single point (48 atoms, 2×2×2 k-mesh, spin-polarised): 42 s on 16 vCPUs (AMD EPYC).", "HSE06 DFPT permittivity and Born charges with their ground state (48 atoms, 2×2×2 k-mesh, further k-points of its own for the field's response, spin-polarised): 5.7 min on 32 vCPUs (AMD EPYC).", "Together these used 3.2 vCPU-hours."]}}